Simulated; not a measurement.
{"formula": "SrNi(CN)4·5H2O", "space_group": "C2/m", "property": "relaxed structure and formation energy", "method": {"name": "r²SCAN+rVV10", "program": "dft", "known_error": "On molecular and organic crystals with hydrogen in our tests, none with a Hubbard U, it put 14 formation energies 0.1 eV per atom below their measured enthalpies, and made volumes 5% too small, on average. Its competing phases and elements may have used any of our builds. Put on one zero, their energies agreed within 0.13 meV per atom in nine of ten, but about one magnetic run in fifty ended in another state."}, "notes": ["The hull is built from a list of measured and predicted phases of these elements, in the same method. Most of those were relaxed by a learned potential and then loosely by DFT, which in a few left the potential's cell as it was.", "In our tests the cohesive energies of 22 transition metals missed by 0.4 eV per atom on average, and a compound carries its elements' errors in proportion.", "The formation energy leaves out zero-point energy, which matters with so much hydrogen.", "A label such as Ni1 counts that element's sites, in the structure's order.", "Our list of phases has no other structure of this formula, so none was compared.", "The gap in r²SCAN+rVV10 is typically 20 to 30% too narrow, by our tests."], "values": {"formation_energy_eV_per_atom": -0.727, "energy_above_hull_meV_per_atom": 178, "cohesive_energy_eV_per_atom": 4.51, "band_gap_eV": 2.12, "gap_is_direct": true, "least_direct_gap_eV": 2.12, "density_g_per_cm3": 2.13, "volume_Å3_per_atom": 10.59, "magnetic_order": "none", "dimensions_of_bonding": 2, "is_polar": false, "nearest_neighbours_Å": {"O–H": 0.97, "C–N": 1.16, "Ni–C": 1.81, "Sr–O": 2.6}, "neighbours": {"Sr": "6 O (4 at 2.60 and 2 at 2.63 Å) and 3 N (1 at 2.64 and 2 at 2.94 Å)", "Ni1 and Ni2": "4 C at 1.81 to 1.83 Å [NiC₄ square]", "C1, C2, C3 and C4": "1 N at 1.16 Å and 1 Ni at 1.81 to 1.83 Å (N–C–Ni 177 to 180°)", "O1": "2 H at 0.98 Å (107° apart) and 2 Sr at 2.60 Å (Sr–O–Sr 97°)", "O2 and O3": "2 H at 0.97 to 0.98 Å (104 to 105° apart) and 1 Sr at 2.60 to 2.63 Å", "N1": "1 C at 1.16 Å and 1 Sr at 2.64 Å", "N2 and N4": "1 C at 1.16 Å", "N3": "1 C at 1.16 Å and 2 Sr at 2.94 Å", "H1, H2 and H3": "1 O at 0.98 Å, facing 1 N at 1.77 to 1.84 Å (O–H···N 174 to 180°)", "H4": "1 O at 0.97 Å, facing 1 N at 2.25 Å (O–H···N 153°)", "H5": "1 O at 0.97 Å, facing 1 O at 1.99 Å (O–H···O 152°)", "H6": "1 O at 0.97 Å, facing 1 N at 2.60 Å (O–H···N 134°)"}, "shortest_distances_of_other_pairs_Å": {"Ni–Ni": 3.42, "Sr–Sr": 3.89}, "lowest_mixture_of_other_formulas": [{"formula": "NH4CH2O2N", "space_group": "Ibam", "share_of_atoms": 0.44, "formation_energy_eV_per_atom": -0.731, "structure_is_from": "the Materials Project"}, {"formula": "SrCO3", "space_group": "Pnma", "share_of_atoms": 0.2, "formation_energy_eV_per_atom": -2.512, "structure_is_from": "the Materials Project"}, {"formula": "NH3", "space_group": "P2_13", "share_of_atoms": 0.16, "formation_energy_eV_per_atom": -0.365, "structure_is_from": "the Materials Project"}, {"formula": "C3H6N6", "space_group": "P2_1/c", "share_of_atoms": 0.1, "formation_energy_eV_per_atom": -0.23}, {"formula": "C", "share_of_atoms": 0.06}, {"formula": "Ni", "share_of_atoms": 0.04}], "energy_above_that_mixture_meV_per_atom": 178}, "structure": {"cell": {"a": 10.313, "b": 15.148, "c": 6.834, "beta": 97.14}, "sites": [["Sr", "4g", 0, 0.3716, 0], ["Ni", "2a", 0, 0, 0], ["Ni", "2c", 0, 0, 0.5], ["C", "4g", 0, 0.1208, 0], ["C", "4h", 0, 0.121, 0.5], ["C", "4i", 0.173, 0, 0.4742], ["C", "4i", 0.1732, 0, 0.9655], ["O", "4i", 0.4934, 0, 0.2514], ["O", "8j", 0.1534, 0.3193, 0.3156], ["O", "8j", 0.188, 0.3232, 0.8021], ["N", "4g", 0, 0.1975, 0], ["N", "4h", 0, 0.1978, 0.5], ["N", "4i", 0.2845, 0, 0.9508], ["N", "4i", 0.2849, 0, 0.4653], ["H", "4i", 0.4165, 0, 0.3229], ["H", "4i", 0.4297, 0, 0.6496], ["H", "8j", 0.1024, 0.2789, 0.3889], ["H", "8j", 0.1902, 0.3619, 0.4124], ["H", "8j", 0.2157, 0.2641, 0.7694], ["H", "8j", 0.2693, 0.3534, 0.8428]], "relaxed_in": "r²SCAN+rVV10", "before_relaxation": {"source": "a measured one from the Crystallography Open Database", "space_group": "C2/m", "cell": {"a": 10.356, "b": 15.272, "c": 7.133, "beta": 98.55}, "sites": [["Sr", "4g", 0, 0.3723, 0], ["Ni", "2a", 0, 0, 0], ["Ni", "2c", 0, 0, 0.5], ["C", "4g", 0, 0.1218, 0], ["C", "4h", 0, 0.1218, 0.5], ["C", "4i", 0.1743, 0, 0.4702], ["C", "4i", 0.1738, 0, 0.9603], ["O", "4i", 0.4915, 0, 0.2449], ["O", "8j", 0.1493, 0.3206, 0.3096], ["O", "8j", 0.1831, 0.3222, 0.8148], ["N", "4g", 0, 0.1976, 0], ["N", "4h", 0, 0.1976, 0.5], ["N", "4i", 0.2835, 0, 0.9427], ["N", "4i", 0.285, 0, 0.4597], ["H", "4i", 0.425, 0, 0.305], ["H", "4i", 0.445, 0, 0.675], ["H", "8j", 0.111, 0.2877, 0.364], ["H", "8j", 0.18, 0.353, 0.383], ["H", "8j", 0.193, 0.2735, 0.79], ["H", "8j", 0.249, 0.3409, 0.846]]}}, "measured": ["Measured at 100 K: a = 10.356 Å, b = 15.272 Å, c = 7.133 Å and β = 98.55° (Inorganic Chemistry, 2003; COD 4312412). The relaxed volume is 5.0% smaller. In the measured cell, the relaxed fractional coordinates put every atom but H within 0.12 Å of its measured place, and every H within 0.33 Å. A measured place of H is often rough, above all where it was found with X-rays, which hardly see H and put it too near the atom that it is bonded to."], "notes_on_the_results": {"notes": ["DFT reaches this structure both by itself and after a learned potential has taken the relaxation's first steps. No distortion of lower symmetry was looked for, except any that an order of spins or orbitals brings, so the crystal may be unstable against one.", "Its volume ends 5% smaller than in the measured structure from which it began. The calculation leaves out thermal and zero-point expansion.", "Through its 6 O and 3 N, Sr shares a face with 1 Sr. That count leaves out Ni and C.", "The strongest bonds, judged by their lengths, form layers and separate NiC₄N₄ groups, and the shortest contact between those is N–H at 1.77 Å. Between atoms other than H it is O–N at 2.75 Å.", "The formation energy is relative to fcc Sr (ferromagnetic in r²SCAN+rVV10, unlike the real metal; the moments lower that metal by about 8 meV per Sr atom), ferromagnetic fcc Ni, graphite, O₂ molecules, N₂ molecules and H₂ molecules.", "No moments survive from a start with parallel spins.", "The band gap is direct, at the zone-boundary point k = (0, 1, 0). The valence bands are as high at Γ, to within 0.01 eV. Here k is in the reciprocal axes of the conventional cell."]}, "run_times": {"relaxation_and_ground_state": ["The learned potential PET-OMat, first guess at the structure, which DFT may not use (50 atoms): 14 s on 4 vCPUs (Intel Xeon).", "r²SCAN+rVV10 single point, 2 runs (50 atoms, 24 k-points, spin-polarised): 16 to 18 s each on 16 vCPUs (AMD EPYC).", "r²SCAN+rVV10 relaxation, 5 runs (50 atoms): from 10 s (24 k-points, 2 steps) to 50 s (24 k-points, 11 steps) on 16 vCPUs (AMD EPYC), summing to 2.0 min.", "r²SCAN+rVV10 single point with band energies, 2 runs (50 atoms, 24 k-points): 11 s (bands at 10 k-points) and 17 s (bands at 50 k-points) on 16 vCPUs (AMD EPYC).", "Together these used 49 vCPU-minutes."]}}